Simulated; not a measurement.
{"formula": "CsNdP4O12", "space_group": "P2_1", "property": "surface energy and band edges", "of": {"face": "(0 0 1)", "termination": "O, with P at 1.30 Å and O at 1.49 Å beneath it as cut"}, "method": {"name": "r²SCAN on a slab", "program": "our DFT code", "known_error": "In our r²SCAN tests on ten faces, ionisation energies were 0.8 eV too low on average and up to 1.7 (MgO and ZnO), and seven faces' affinities 0.4 eV off on average and up to 1.2; the surface energy is untested."}, "notes": ["The band edges are the crystal's own, and leave out the face's states in the gap.", "The cut isn't flat, but goes round some atoms.", "The cut breaks 9.1 Cs–O (3.21 to 3.48 Å) and 3.0 Nd–O (2.41 Å) bonds per nm², for the two new faces together.", "The band edges leave out the 4f levels of Nd, which may really lie in the gap and set the ionisation energy or the affinity.", "The slab is bare and stoichiometric. A learned potential (PET-OMat) chose its cut and starting positions, from which r²SCAN relaxed it, with its middle held. A reconstruction may have been missed.", "The remaining notes are on the crystal's structure and ground state.", "A real form can lie above another if it is made at high pressure or temperature. DFT can also misrank two forms, as r²SCAN puts rutile above anatase, and hcp Co above bcc.", "Nd is calculated as trivalent, with its 4f electrons held in the core, so their moment and levels are left out. Its PAW file is pslibrary's, regenerated with an added f projector that was set by agreement with VASP.", "The gap in r²SCAN is usually too narrow, but the 4f levels that are left out, above all Pr's and Tb's, can really lie inside a wide gap, and make the real one narrower still."], "caution": "Some of these results are doubtful; see the notes after them.", "structure": {"cell": {"a": 7.165, "b": 9.234, "c": 8.832, "beta": 99.6}, "sites": [["Cs", "2a", 0.1704, 0.0002, 0.1759], ["Nd", "2a", 0.2989, 0.1646, 0.6973], ["P", "2a", 0.1453, 0.5369, 0.5427], ["P", "2a", 0.1927, 0.5919, 0.2267], ["P", "2a", 0.4164, 0.3915, 0.0699], ["P", "2a", 0.4405, 0.773, 0.6256], ["O", "2a", 0.0091, 0.1369, 0.8164], ["O", "2a", 0.0405, 0.1116, 0.4918], ["O", "2a", 0.1579, 0.4004, 0.632], ["O", "2a", 0.225, 0.4653, 0.1099], ["O", "2a", 0.2247, 0.5054, 0.3867], ["O", "2a", 0.2919, 0.6467, 0.6386], ["O", "2a", 0.3455, 0.702, 0.2335], ["O", "2a", 0.3466, 0.9157, 0.5937], ["O", "2a", 0.36, 0.3194, 0.9204], ["O", "2a", 0.4244, 0.9972, 0.9087], ["O", "2a", 0.4216, 0.2198, 0.4696], ["O", "2a", 0.4532, 0.2671, 0.198]], "relaxed_in": "r²SCAN", "starting_structure": "a calculated one from the Materials Project", "slab": {"atoms": 108, "thickness_A": 26.1, "surface_cell": {"a": 7.16, "b": 9.23, "gamma": 90.0}}}, "values": {"surface_energy_J_per_m2": 0.29, "ionisation_energy_eV": 8.5, "electron_affinity_eV": 2.42, "gap_at_face_eV": 5.62, "filled_surface_states_above_valence_top_eV": 0.47, "tensile_surface_stress_averaged_over_directions_N_per_m": 0.2, "outer_atoms_move_out_from_slab_middle_A": {"O": -0.04}}, "ground_state": {"method": "r²SCAN", "program": "our DFT code", "energy_above_hull_meV_per_atom": 7, "magnetic_order_without_4f_moments": "none"}, "notes_on_the_results": {"notes": ["The gap is wider than any in our tests, so the band edges may be off by more than in those.", "A calculation of the band edges in HSE06 failed.", "The surface stress isn't converged with thickness: a thinner slab gives 0.6 N/m.", "The remaining notes are on the crystal's structure and ground state.", "The crystal lies 7 meV per atom above another structure of this formula, a measured one (COD 1541197) in space group P2_1/c."]}, "run_times": {"this_property": ["The learned potential PET-OMat, first guess at the structure, which DFT may not use (36 atoms): 9 s on 4 vCPUs (Intel Xeon).", "The learned potential PET-OMat, screening and relaxations of candidate slabs, 3 runs (at most 128 atoms): from 3.4 min (1 face) to 15 min (14 faces) on 16 vCPUs, summing to 24 min.", "Our DFT code, r²SCAN relaxation in a fixed cell, 6 runs (cell with vacuum): from 80 s (72 atoms, 4 k-points, 8 steps) to 3.3 min (108 atoms, 4 k-points, 10 steps) on 16 vCPUs (Intel Xeon), summing to 12 min.", "Our DFT code, r²SCAN single point, 12 runs: from 18 s (36 atoms, 3×3×3 k-mesh) to 87 s (108 atoms, 9 k-points, cell with vacuum) on 16 vCPUs (Intel Xeon), summing to 8.6 min.", "Our DFT code, r²SCAN single point with band energies, 3 runs (108 atoms, cell with vacuum): from 2.8 min (9 k-points, bands at 14 k-points) to 4.3 min (6 k-points, bands at 12 k-points) on 16 vCPUs (Intel Xeon), summing to 10 min.", "Our DFT code, r²SCAN single point with band energies (36 atoms, 12 k-points, bands at 1 k-point): 41 s on 4 vCPUs (Intel Xeon).", "Our DFT code, HSE06 single point with band energies (36 atoms, 12 k-points, bands at 2 k-points): 7.2 min on 16 vCPUs (Intel Xeon).", "Our DFT code, HSE06 single point, unfinished (72 atoms, 4 k-points, cell with vacuum): 5.0 h on 16 vCPUs (Intel Xeon).", "Our DFT code, HSE06 single point, 2 runs (72 atoms, 4 k-points, cell with vacuum): 36 to 43 min each on 32 vCPUs (Intel Xeon).", "Together these used 139 vCPU-hours.", "These runs were for 3 cuts of its faces together."]}}